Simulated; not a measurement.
{"formula": "Mg8Ir", "space_group": "I4/mmm", "property": "Bader charges", "method": {"name": "r²SCAN, with Bader's analysis of the density", "program": "our DFT code", "known_error": "In our tests on over 100 crystals, our DFT code's and VASP's mean charges of an element differed by 0.01 e in the median, and by about 0.3 e at most, in perchlorates, where our DFT code's match a calculation with all the electrons."}, "notes": ["A Bader charge is not an oxidation state: in a salt it's usually smaller, and in an alloy it also counts how the atoms share the space.", "Our own script averages the atoms' charges, and gives any maximum of the density on a bond between two like atoms of a non-metal or metalloid to those atoms.", "Electrons between the atoms, as in an electride, count as an atom's unless the density has a maximum there.", "The values leave out spin–orbit coupling."], "caution": "Some of these results are doubtful; see the notes after them.", "structure": {"cell": {"a": 9.539, "c": 3.946}, "sites": [["Mg", "8h", 0.3494, 0.3494, 0], ["Mg", "8i", 0.3232, 0, 0], ["Ir", "2a", 0, 0, 0]], "relaxed_in": "r²SCAN", "starting_structure": "a calculated one from the Alexandria database"}, "values": {"mean_charges_e": {"Mg": null, "Ir": -6.14}, "mean_basin_volumes_Å3": {"Mg": 13.0, "Ir": 66.4}, "electrons_outside_the_atoms_per_formula_unit": null}, "ground_state": {"method": "r²SCAN", "program": "our DFT code", "energy_above_hull_meV_per_atom": 91, "magnetic_order": "none"}, "notes_on_the_results": {"notes": ["The density has maxima away from the nuclei, whose 0.93 electrons per formula unit belong to no atom.", "Some are so faint that a small change of the density could remove them. Mg has +0.88 e with them and about +0.77 without, so its charge is not settled.", "The basins leave out 5% of the cell, where the density is under 0.001 electrons per bohr³ or belongs to no atom."]}, "run_times": {"this_property": ["Our DFT code, r²SCAN single point with Bader charges (9 atoms, 648 k-points): 56 s on 4 vCPUs (AMD EPYC)."]}}